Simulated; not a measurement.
{"formula": "Cs2Fe(SO4)2·6H2O", "space_group": "P2_1/c", "property": "refractive index and optical absorption", "method": {"name": "r²SCAN+U by independent particles, moved to HSE06's gap, without excitons, local fields, phonons or spin–orbit coupling", "program": "dft", "known_error": "We have no test on magnets, and in our tests on 54 other crystals with direct gaps over 1.2 eV, it missed the refractive index measured below the gap by 3% on average."}, "notes": ["In a magnet one shift for all transitions is crude, and those within an ion's own shell, which colour many such crystals, are missing.", "The onsets share the error of HSE06's gap. In our tests on 44 magnetic insulators of 3d metals, HSE06 missed the measured gap, mostly an edge of absorption, by 0.7 eV on average, and was usually too wide.", "The remaining notes are on the crystal's structure and ground state.", "In our tests on oxides, the gap in r²SCAN with a U missed measured ones by 0.5 eV on average, and was about as often too wide as too narrow.", "r²SCAN+U can choose the wrong magnetic order, or give one to a crystal that really has none."], "caution": "The crystal's structure or ground state is in some doubt; see the notes after the results.", "structure": {"cell": {"a": 6.387, "b": 12.847, "c": 9.329, "beta": 106.61}, "sites": [["Cs", "4e", 0.3546, 0.1443, 0.63], ["Fe", "2a", 0, 0, 0], ["H", "4e", 0.019, 0.6843, 0.6558], ["H", "4e", 0.0779, 0.5979, 0.7795], ["H", "4e", 0.0956, 0.1306, 0.2401], ["H", "4e", 0.3238, 0.1024, 0.2122], ["H", "4e", 0.3113, 0.6418, 0.524], ["H", "4e", 0.3325, 0.5647, 0.4006], ["S", "4e", 0.2581, 0.6453, 0.1041], ["O", "4e", 0.0029, 0.1103, 0.8256], ["O", "4e", 0.0566, 0.6818, 0.1385], ["O", "4e", 0.1685, 0.1164, 0.1632], ["O", "4e", 0.2018, 0.579, 0.9692], ["O", "4e", 0.2944, 0.5678, 0.4953], ["O", "4e", 0.3882, 0.7362, 0.0823], ["O", "4e", 0.3931, 0.5831, 0.2325]], "relaxed_in": "r²SCAN+U (U = 2.5 eV on Fe)", "starting_structure": "a measured one from the Crystallography Open Database"}, "values": {"refractive_index_at_long_wavelengths": 1.54, "electronic_permittivity": 2.36, "refractive_index_at_589_nm": 1.55, "refractive_index_at_589_nm_by_polarisation": {"at 31° from a": 1.54, "along b": 1.55, "at 15° from c": 1.55}, "birefringence_at_long_wavelengths": 0.013, "birefringence_at_589_nm": 0.014, "abbe_number": 71, "onset_of_direct_absorption_at_1_per_μm_eV": 6.46, "onset_above_band_gap_eV": 2.15, "onset_of_direct_absorption_at_10_per_μm_eV": 8.16, "direct_absorption_at_589_nm_per_μm": 0, "efficiency_of_an_ideal_solar_cell_0.5_μm_thick_by_direct_absorption_percent": 0.0}, "measured": ["Measured: refractive index 1.5094 (at 589 nm, greatest principal value, 298 K).", "Measured: refractive index 1.5035 (at 589 nm, middle principal value, 298 K).", "Measured: refractive index 1.5 (monoclinic, at 589 nm, least principal value).", "Measured: size of the birefringence 0.0091 (monoclinic Tutton's salt, single crystal, at 589 nm)."], "ground_state": {"method": "r²SCAN+U", "program": "dft", "energy_above_hull_meV_per_atom": 0, "magnetic_order": "ferromagnetic", "kind_of_order_is_decided_in_this_method": false}, "notes_on_the_results": {"notes": ["Every transition is moved up by 0.66 eV, which makes the least direct gap 4.31 eV, as in HSE06. That is also its band gap.", "The transition across r²SCAN+U's least direct gap, at Γ, is forbidden or nearly so: its Kane energy 2|p|²/m is under 0.01 eV. No transition at that point up to 3.0 eV higher has a mean Kane energy of 1 eV.", "Direct absorption that is under 1 per μm, but can still matter in a thick piece, begins at the least direct gap of 4.31 eV.", "Some polarisation reaches 1 per μm at 6.36 eV, and each has done so by 6.57 eV. But they don't all reach it at once until 7.26 eV.", "The remaining notes are on the crystal's structure and ground state.", "The magnetic order is undecided, since the lowest states are too close to rank with confidence."]}, "run_times": {"this_property": ["HSE06 single point with band energies (62 atoms, 8 k-points, bands at 5 k-points, spin-polarised): 2.5 min on 32 vCPUs (AMD EPYC).", "r²SCAN+U single point with independent-particle optics, 2 runs (62 atoms, 63 k-points, spin-polarised): 4.0 min (1 k-point for the optics, 109 empty bands) and 28 min (176 empty bands) on 16 vCPUs (AMD EPYC).", "Together these used 9.9 vCPU-hours."]}}